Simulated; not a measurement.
{"formula": "NaEuGa4", "space_group": "P-6m2", "property": "magnetic ground state among collinear orders", "method": {"name": "r²SCAN", "program": "dft", "known_error": "On compounds whose moments are Eu's in our tests, it told rightly whether a magnet has a net moment or is an antiferromagnet in 40 of 65, gave a net moment to 25 of the 51 antiferromagnets, and gave moments to all 6 that have no magnetic order. Its competing phases and elements may have used any of our builds. Put on one zero, their energies agreed within 0.13 meV per atom in nine of ten, but about one magnetic run in fifty ended in another state."}, "notes": ["The moments are spins alone, and a site's is that within a sphere whose radius is about 0.4 of its atom's shortest bond.", "r²SCAN puts Eu's filled 4f levels too high, which narrows the gap of a compound of divalent Eu or closes it, and its volume can be 5% too small. It also binds trivalent Eu too weakly, by about 0.6 eV for each Eu atom beyond its usual error, in our test against measurement.", "r²SCAN can choose the wrong magnetic order in a metal."], "caution": "Some of these results are doubtful; see the notes after them.", "structure": {"cell": {"a": 4.451, "c": 7.26}, "sites": [["Na", "1a", 0, 0, 0], ["Eu", "1b", 0, 0, 0.5], ["Ga", "2h", "1/3", "2/3", 0.1998], ["Ga", "2i", "2/3", "1/3", 0.2725]], "relaxed_in": "r²SCAN", "starting_structure": "a calculated one from the Alexandria database"}, "values": {"magnetic_order": "antiferromagnetic", "kind_of_order_is_decided_in_this_method": true, "net_moment_μB_per_formula_unit": 0.0, "site_moments_μB": {"Eu": [6.73, -6.73]}, "list_of_orders": [{"order": "the ground state's order (spins opposed in 2/3 of the Eu–Eu pairs at 4.44 Å and none at 7.29 Å)", "energy_meV_per_magnetic_atom": -16.1}, {"order": "spins opposed in 2/3 of the Eu–Eu pairs at 4.44 Å and all at 7.29 Å", "energy_meV_per_magnetic_atom": -10.7}, {"order": "spins opposed in none of the Eu–Eu pairs at 4.44 Å and all at 7.29 Å", "energy_meV_per_magnetic_atom": -1.0}, {"order": "parallel spins", "energy_meV_per_magnetic_atom": 0}]}, "ground_state": {"method": "r²SCAN", "program": "dft", "energy_above_hull_meV_per_atom": 12}, "notes_on_the_results": {"notes": ["By their coarse meshes of k-points, the list's energies can be several meV off.", "The crystal lies 12 meV per atom above another structure of this formula, one built by analogy with a form of NaCaGa₄, in space group Imm2.", "Spins are opposed in 2/3 of the Eu–Eu pairs at 4.45 Å. The spins form alternating (100) layers, 3.9 Å apart.", "This is the lowest state found from four collinear starts. The list's distances and energies, per Eu, are from rougher runs with fewer k-points, on the structure relaxed from parallel spins. With the two compared states relaxed and with the full k-points, this state lies 17.6 meV per Eu below parallel spins."]}}